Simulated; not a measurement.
{"property": "adsorption energy", "adsorbate": "F2", "adsorbate_name": "fluorine", "adsorbate_formula": "F2", "surface": "α-quartz SiO₂(0001) with 9.7 geminal silanols per nm²", "series": ["Adsorption of fluorinating gases on α-quartz SiO₂(0001) with 9.7 geminal silanols per nm², changing the gas", "Adsorption of F2 on hydroxylated SiO₂, changing its form and face"], "definition": "The energy of the slab with one adsorbate, less those of the relaxed clean slab and the free adsorbate, so that a negative one means binding. It has no zero-point, thermal or spin–orbit term.", "method": "Plane-wave PAW DFT, with a dipole correction and Gaussian smearing of 0.01 eV, extrapolated to none. r²SCAN+rVV10 relaxed the slabs at a cutoff of 570 eV with the Γ point. rev-vdW-DF2, RPBE-D3, HSE06-D3 and ωB97M-V are self-consistent single points on those structures, at 510 eV (570 for ωB97M-V). D3 is the dftd3 library's, with zero damping for RPBE and Becke–Johnson damping for HSE06. The free adsorbate is in a box, at Γ. The DFT code's cutoffs are the middle of a smooth edge, and its single points have its search for lower electronic states. The slab's runs have no spin, and that with the adsorbate was tested for a magnetic state.", "slab": "The slab was cut from the bulk crystal, with five planes of Si. Its lowest layers are held at the bulk's places, and their cut bonds are capped with OH. Its top was annealed with the learned potential PET-MAD-S 1.6, and r²SCAN+rVV10 then chose among several forms. Its cell has 35 Si, 84 O and 28 H, and one adsorbate on one side, which is 0.70 per nm².", "search": "The learned potential PET-MAD with D3 proposed poses from 80 starts and 24 further moves, and a second search proposed other sites for a product. DFT took a few steps in 12 trials, and went on to relax 5. The search was for the whole molecule, and didn't look for its reactions, whose products may lie much lower. Starts were put in contact, so a barrier may lie between the gas and a structure here.", "known_errors": "Against 14 measured energies of small molecules on hydroxylated silica, r²SCAN+rVV10 failed our check. It missed them by 0.51 eV on average (95% of their mean), mostly binding too strongly, and changes between like cases by 0.30 eV (326%). The other methods' errors in the energies were 83% in rev-vdW-DF2, 78% in RPBE-D3, 101% in HSE06-D3 and 93% in ωB97M-V. All but one of those cases set a powder against the best site of a small patch of glass, which has deep hollows and strained Si. They leave out additions across a Si–O bond, by a rule made after the first results. On quartz, the one crystal, r²SCAN+rVV10's error was 5%. None of those adsorbates had F. In 76 adsorptions of molecules on silicon and, less often, its oxide and nitride, mostly weak ones, the mean differences from our values corrected to CCSD(T) were 8% (0.05 eV) for r²SCAN+rVV10, 10% for rev-vdW-DF2, 12% for ωB97M-V, 15% for RPBE-D3 and 17% for HSE06-D3. In 70 random cases, two searches that were at least as thorough as this one differed by over 0.05 eV in five (by up to 1.2 eV, or about 50%), and in a sixth only one of them found a minimum with the molecule whole. So a lower structure is missed in a few per cent or more. In 25 cases, 1.3 to 2 times the area moved the energy by 0.02 eV on average (1%), and 0.19 at most. In 27 cases on nine crystalline faces, a slab half as thick again moved it by 0.01 eV on average (1%) and 0.08 at most, but on rutile TiO₂(110) the thickness moved it by up to 0.3 eV (12%).", "adsorption_energy_eV": {"r²SCAN+rVV10": -0.19, "rev-vdW-DF2": -0.11, "RPBE-D3": -0.06, "HSE06-D3": -0.03, "ωB97M-V": -0.1}, "agreement": "The 5 functionals agree on the sign. They span 0.16 eV, or 84% of r²SCAN+rVV10's value.", "lower_product_from_another_start": {"about": "So in r²SCAN+rVV10 the whole adsorbate is at best metastable. The barrier to this wasn't calculated and may be high, and other products may lie lower.", "binding": "It is split into FHO (with OH from the slab, with no bond to the surface) and F (bonded to the surface's Si). Within the adsorbate 1 F–F bond opened. Within the slab 1 Si–O bond opened.", "energy_from_the_same_zero_eV": {"r²SCAN+rVV10": -1.86, "rev-vdW-DF2": -1.74, "RPBE-D3": -1.65, "HSE06-D3": -1.77, "ωB97M-V": -1.82}}, "in_r²SCAN+rVV10": {"geometry": {"about": "A bond here is a distance within 0.4 Å of the sum of two covalent radii, or 0.3 Å with H.", "binding": "No atom of it is within bonding distance of the surface, and it has no ordinary hydrogen bond.", "pair_that_comes_nearest_to_a_bond_ang": {"adsorbate F to surface O": 2.6}, "height_of_its_lowest_F_over_the_outermost_O_ang": 1.55, "its_most_changed_bonds_free_and_adsorbed_ang": {"F–F": [[1.397, 1.409]]}, "largest_move_in_the_slab_but_for_H_ang": {"O": 0.05}, "shortest_distance_to_its_periodic_images_ang": 11.55}, "parts_of_the_energy_eV": {"straining_the_slab": 0.01, "straining_the_adsorbate": 0.0, "joining_the_two_in_those_shapes": -0.2}, "rVV10's_term_within_the_whole_eV": -0.1, "bader_charges_e": {"net_on_the_adsorbate's_atoms": -0.04}, "dipole_of_the_free_adsorbate_debye": 0.0, "shift_of_the_vacuum_level_on_adsorption_eV": 0.01, "vibrations": {"about": "Harmonic and unscaled. The slab is fixed. Modes against the surface are rough, and those under 100 cm⁻¹ aren't listed.", "free_per_cm": [1048], "adsorbed_per_cm": [967], "change_of_zero_point_energy_on_adsorption_eV": 0.02}, "structure": {"about": "In Å, from the slab's nearest atom, with z along the outward normal.", "cell_ang": [[12.878, 0.0, 0.0], [-6.439, 11.153, 0.0], [0.0, 0.0, 26.0]], "adsorbate": ["F -0.24 -3.16 1.86", "F 0.26 -1.90 1.47"], "nearest_atoms_of_the_slab": ["H 0.00 0.00 0.00", "O 0.96 0.17 0.06", "H 2.25 -2.80 -0.05", "H 0.94 -4.75 0.07", "O 2.67 -1.95 -0.28", "O -1.07 -5.14 -0.25", "O -2.72 -2.98 0.04", "H -2.36 -1.22 -0.06", "O 1.90 -4.57 0.05", "Si 1.90 -0.70 -0.97", "O -1.96 -0.35 -0.26", "O -0.54 -2.99 -1.45", "Si -1.80 -3.89 -0.96", "H -1.48 -6.01 -0.07", "O 0.98 -1.06 -2.25", "H -3.67 -3.17 0.03"]}}, "orbital_levels_from_the_vacuum_eV": {"about": "A thin slab's edges differ from a thick crystal's, and may be those of either face. An empty level within 1.2 eV of the vacuum is left out.", "r²SCAN+rVV10": {"clean_slab_over_the_whole_zone": {"highest_filled": -8.37, "lowest_empty": -1.91}, "free_adsorbate": {"highest_filled": -9.88, "lowest_empty": -5.14}, "with_the_adsorbate_on_the_mesh": {"highest_filled": -8.39, "lowest_empty": -5.47, "shares_of_those_on_the_adsorbate": [0.0, 0.97]}}, "HSE06": {"clean_slab_over_the_whole_zone": {"highest_filled": -9.29, "lowest_empty": -1.64}, "free_adsorbate": {"highest_filled": -11.32, "lowest_empty": -4.13}, "with_the_adsorbate_on_the_mesh": {"highest_filled": -9.29, "lowest_empty": -4.46, "shares_of_those_on_the_adsorbate": [0.0, 0.97]}}}, "runs_below": "They are those on the slab with its adsorbate, and any that ran out of memory. The references' had like inputs, and are left out with their warnings. The first steps were stopped after six on purpose, which the DFT code can call a failure.", "run_times": ["search for poses with the learned potential PET-MAD-S 1.6.0 and D3 (149 atoms): 1,065 s on 16 vCPUs (Intel Xeon).", "r²SCAN+rVV10 first steps from several poses in the DFT code, 4 runs (149 atoms): 146 to 381 s each on 8 vCPUs (AMD EPYC, Intel Xeon).", "r²SCAN+rVV10 relaxation, 5 runs (149 atoms): 28 to 173 s each on 8 vCPUs (AMD EPYC).", "relaxations with a learned potential, and not DFT (149 atoms): 13 s on one shared H100.", "r²SCAN+rVV10 forces at displaced structures, for vibrations, in the DFT code (149 atoms): 385 s on 8 vCPUs (AMD EPYC).", "r²SCAN+rVV10 single point, 3 runs (149 atoms): 112 to 230 s each on 8 vCPUs (AMD EPYC).", "rev-vdW-DF2 and RPBE single points, 2 runs (149 atoms): 27 to 47 s each on 8 vCPUs (AMD EPYC).", "HSE06 single point, 2 runs (149 atoms): 13 to 15 s each on one H200.", "ωB97M-V single point, 2 runs (149 atoms): 19 to 21 s each on one H200."]}